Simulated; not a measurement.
{"formula": "Cu2ZnSiS4", "space_group": "Pc", "property": "large polarons", "method": {"name": "r²SCAN, by Fröhlich's model and Feynman's solution of it, from the band masses, the Born charges and the vibrations at Γ", "program": "dft", "known_error": "In our tests on six simple semiconductors and halides, the electrons' coupling lay within 20% of the value that follows from measurements in five (listed by Devreese, arXiv:cond-mat/0004497) and was half of it in CuCl (whose measured phonon we took from memory), and holes, edges of d or f bands and compounds of Pb, Bi or Po weren't tested."}, "notes": ["Masses are in electron masses, at the polar phonons' energy from each band edge, and α is the Fröhlich coupling. The model leaves out short-range forces, which can trap a carrier whatever its α.", "Here k is in the reciprocal vectors of the cell that is given.", "The remaining notes are on the crystal's structure and ground state.", "r²SCAN puts Cu's and Ag's filled d levels too high, so such a compound's gap is typically 0.6 to 1.1 eV too narrow, and can close."], "values": {"electron_frohlich_coupling": 0.307, "electron_polaron_binding_meV": 13, "electron_polaron_mass_m_e": 0.26, "hole_frohlich_coupling": 0.731, "hole_polaron_binding_meV": 32, "hole_polaron_mass_m_e": 1.7, "mean_longitudinal_polar_phonon_meV": 42}, "structure": {"cell": {"a": 6.111, "b": 6.368, "c": 9.575, "beta": 129.64}, "sites": [["Cu", "2a", 0, 0.154, 0], ["Cu", "2a", 0.2452, 0.3287, 0.7503], ["Zn", "2a", 0.7465, 0.3254, 0.2463], ["Si", "2a", 0.5031, 0.1733, 0.4987], ["S", "2a", 0.1562, 0.1751, 0.503], ["S", "2a", 0.376, 0.3298, 0.2584], ["S", "2a", 0.6206, 0.1424, 0.9944], ["S", "2a", 0.8623, 0.3262, 0.7395]], "relaxed_in": "r²SCAN", "starting_structure": "a calculated one from the Materials Project"}, "ground_state": {"method": "r²SCAN", "program": "dft", "energy_above_hull_meV_per_atom": 0, "magnetic_order": "none"}, "notes_on_the_results": {"notes": ["ε∞ is 6.74 and ε₀ is 8.75, and 1/ε∞ − 1/ε₀, as a mean over directions, is 0.0340. The longitudinal polar modes that screen most lie between 22 and 65 meV.", "Electrons, at Γ: the conductivity mass is 0.24, and α uses ⟨√m⟩² = 0.24. Summed over the polar modes, α is 0.31, and with a mean phonon of 42 meV the length √(ħ/2mω) is 19.4 Å. The polaron is bound by 13.1 meV, and its mass is 0.26.", "Holes, at Γ: the conductivity mass is 1.4, and α uses ⟨√m⟩² = 1.4, over 2 bands. Summed over the polar modes, α is 0.73, and with a mean phonon of 43 meV the length √(ħ/2mω) is 8.0 Å. The polaron is bound by 31.5 meV, and its mass is 1.7. With the band's anisotropy, the coupling adds to the polaron's mass, to first order, as α = 0.89 would in a round band. By direction and band, the masses run from about 0.37 to 3.2 or more, so one mass stands for them only roughly. Another valley at the zone-boundary point k = (0, 0.5, 0), 0.05 eV further from the gap, is left out.", "Each band within 0.12 eV of an edge is calculated out to 0.4 Å⁻¹ from it, and interpolated smoothly between the calculated directions. The conductivity mass is from the carriers' mean squared speed in those bands, by Boltzmann's weights. Their kT is set to two fifths of the phonons' energy, so that a parabolic band's current would be carried at that energy.", "For the coupling and the range of masses, a band is taken as a parabola in each direction, which understates α and the polaron's mass where it flattens further out. Where it doesn't reach the phonons' energy, the parabola is fitted where it comes nearest to that, and is rough. In the coupling, a split-off band counts by its Boltzmann factor at 300 K, or is left out if it's over 0.04 eV away and flat in some direction. A polaron's mass is the conductivity mass times the factor that Feynman's whole solution gives for the ellipsoid that best fits its band."]}, "run_times": {"this_property": ["r²SCAN DFPT Γ-point phonons, permittivity and Born charges with their ground state (16 atoms, 54 k-points, 360-point k-mesh for the field's response in a reduced basis): 14 min on 16 vCPUs (AMD EPYC).", "r²SCAN single point with band energies (16 atoms, 36 k-points, bands at 105 k-points): 17 s on 16 vCPUs (AMD EPYC).", "r²SCAN single point with band energies, 5 runs (16 atoms, 36 k-points): from 25 s to 38 s (both of those: bands at 15 k-points) on 4 vCPUs (Intel Xeon), summing to 2.7 min.", "Together these used 4.1 vCPU-hours."]}}